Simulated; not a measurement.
{"series": "Guests making the same hops into vacancies of amorphous Co₈₉Zr₁₁: hop 3, between sites of Co", "what_changes": "the guest", "about": "These values are gathered from the members' own records, and the series may have further members that aren't given here. A pair of members is compared in the methods that have both. The methods disagree on it if two put it in opposite orders, each by more than any stated margin, and it's otherwise too close to tell if one is within that margin. Signs are counted likewise. A percentage is null where the mean size is within the margin. Agreement between methods doesn't show that they're right.", "quantities": [{"quantity": "the hop's barrier, in eV", "methods_and_checks": ["Plane-wave PAW DFT, on paths that a learned potential proposed, in cells of 100 to 120 atoms that learned potentials quenched. The other methods are single points on them, and PBEsol's and RPBE's are scaled to their own volumes. This missed its check. In 14 cases in glasses of metals alone, changes between guests in the main method's mean activation over the host's own atom were set against those in measured activation energies of diffusion (Hahn et al., 1987; Dörner and Mehrer, 1991; Sharma et al., 1994; Faupel et al., 2003). They were off by a mean of 0.28 eV, or 99% of their measured size, and 3 of the 6 over 0.3 eV had the right sign. No barrier, binding, substitution energy or vacancy's energy was checked by itself. Sites differ, and one guest's barriers in one host scatter by a median 60% of their mean."], "members": [{"member": "Co"}, {"member": "Au"}]}]}